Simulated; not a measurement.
{"material": "W(110) on HfN(001) (rock salt structure)", "family": "metal films on conducting carbides and nitrides", "design": {"metal": "W(110)", "substrate": "HfN(001)"}, "interface": "W(110) on HfN(001) (rock salt structure)", "metal_structure": "bcc", "model": "A clean film on a clean face, at 0 K. It is strained to a common cell with at least six of its atoms to a layer, and never to a smaller one or a multiple of that, even where the two lattices match, so it usually meets the face at many different sites. The work of adhesion is the work to part them, or twice the metal's surface energy if that is less. The contact angle follows from it by the Young–Dupré equation.", "method": "r²SCAN+rVV10 with PAW at 450 eV, in the DFT code. The learned potential PET-MAD searched for the face's reconstruction and the film's placing, and DFT relaxed the lowest that it found, with the ceramic's lower half held and the film's outer layers rigid. There is no dipole correction. Each material's crystal and surface energy, and an insulator's band edges, were calculated once beforehand, and aren't among this design's timed runs.", "check_against_measurements": {"summary": "The work of adhesion was compared with published wetting, mostly read at second hand (Samsonov 1980, Xiao 1996, Nicholas 1998, Frage 2002, and others). Nearly all is of liquid drops, whose works were divided by 0.78, the median ratio of the liquids' measured tensions to the calculated surface energies. Only six pairs on these crystals were scored, too few for a verdict. Changes between Ag, Cu, Co and Ni on TiN were 0.89 J/m² off, against 1.68 for predicting none. The one change of substrate was 2.7 J/m² off, against a single doubtful angle for Co on ZrN, so the least change is supported only for a change of metal. On TiN and TiC, Ag, Cu, Co and Sn came out 0.5 to 1.2 J/m² too high. Pairs that reacted in the laboratory or were disputed were left out, though some are allowed here, such as Co on TiC. The angle was not scored, and the height is unchecked. Those six are all on the rock salt structure. Two that were found later, Cu on Mo₂C and Ag on Ti₂SnC, were missed by 0.1 and 0.2 J/m². The second was calculated to wet fully, so its value is just twice silver's surface energy. The other structures are unchecked, as are films of Sb, Bi and compounds.", "properties": {"work of adhesion": {"bar": "missed, with an error in a change of 1.30 J/m² where at most 0.45 was allowed, on 4 independent changes where 8 were needed", "least_change_taken_as_resolved": "1.5 J/m²"}}}, "work_of_adhesion_J_per_m2": 3.93, "work_to_part_J_per_m2": 3.93, "work_to_part_before_sides_relax_J_per_m2": 5.22, "work_to_part_by_PET_MAD_J_per_m2": 2.86, "given_back_as_sides_relax_J_per_m2": {"film": 0.48, "ceramic": 0.81}, "contact_angle_degrees": 90, "metal_surface_energy_J_per_m2": 3.91, "ceramic_surface_energy_mean_of_both_faces_J_per_m2": 2.04, "first_layer_above_highest_ceramic_atom_angstrom": 2.34, "first_layer_to_nearest_ceramic_atom": {"W–N": {"least_angstrom": 2.42, "mean_angstrom": 2.96, "film_atoms": 7, "film_atoms_near_the_least": 4, "near_means_within_angstrom": 0.35}, "W–Hf": {"least_angstrom": 2.65, "mean_angstrom": 2.82, "film_atoms": 7, "film_atoms_near_the_least": 7, "near_means_within_angstrom": 0.35}}, "in_the_top_angstrom_of_a_cell_of_the_bare_face": "1 N and 1 Hf", "area_angstrom2": 51.0, "film_principal_strains": [0.0202, 0.0099], "angle_as_laid_between_film_shortest_in_plane_bond_and_face_shortest_repeat_degrees": 9.5, "k_mesh": [6, 2, 1], "structure_relaxed_by_PET_MAD": {"cell_angstrom": [[3.193, 3.193, 0.0], [-6.385, 9.578, 0.0], [0.0, 0.0, 27.206]], "elements": ["N", "N", "N", "N", "N", "Hf", "Hf", "Hf", "Hf", "Hf", "N", "N", "N", "N", "N", "Hf", "Hf", "Hf", "Hf", "Hf", "N", "N", "N", "N", "N", "Hf", "Hf", "Hf", "Hf", "Hf", "N", "N", "N", "N", "N", "Hf", "Hf", "Hf", "Hf", "Hf", "W", "W", "W", "W", "W", "W", "W", "W", "W", "W", "W", "W", "W", "W", "W", "W", "W", "W", "W", "W", "W", "W", "W", "W", "W", "W", "W", "W"], "positions_angstrom": [[-1.596, 7.981, 5.5], [-4.789, 7.981, 5.5], [-4.789, 11.174, 5.5], [1.596, 4.788, 5.5], [-1.596, 4.788, 5.5], [-3.192, 6.385, 5.663], [-3.192, 9.578, 5.663], [-3.192, 12.77, 5.663], [0.0, 3.192, 5.663], [0.0, 6.385, 5.663], [-3.193, 6.385, 7.816], [-3.193, 9.578, 7.816], [0.0, 0.0, 7.816], [-0.0, 3.193, 7.816], [-0.0, 6.385, 7.816], [-1.596, 7.982, 7.816], [-4.789, 7.982, 7.816], [1.596, 1.596, 7.816], [1.596, 4.789, 7.816], [-1.596, 4.789, 7.816], [-1.595, 7.985, 10.177], [-4.787, 7.984, 10.177], [1.6, 1.596, 10.162], [1.597, 4.791, 10.13], [-1.597, 4.794, 10.162], [-3.196, 6.39, 10.063], [-3.192, 9.578, 10.063], [-0.005, 0.005, 10.086], [-0.001, 3.193, 10.109], [0.002, 6.383, 10.087], [-3.199, 6.397, 12.365], [-3.183, 9.572, 12.366], [3.19, 3.197, 12.259], [0.0, 3.194, 12.209], [0.003, 6.384, 12.257], [-1.602, 7.99, 12.507], [-4.784, 7.98, 12.507], [-4.764, 11.151, 12.537], [1.594, 4.79, 12.707], [-1.623, 4.818, 12.534], [0.144, 12.635, 14.723], [-2.638, 12.228, 14.972], [-2.137, 14.92, 15.208], [-4.787, 14.378, 15.394], [-4.245, 17.027, 15.208], [-6.939, 16.528, 14.977], [-0.145, 9.731, 14.724], [-1.834, 8.228, 17.079], [-1.362, 10.948, 17.079], [-0.882, 13.662, 17.204], [-3.595, 13.184, 17.346], [-3.193, 15.975, 17.399], [-5.984, 15.572, 17.345], [-5.505, 18.285, 17.204], [0.226, 12.55, 19.47], [-2.511, 12.094, 19.47], [-2.055, 14.831, 19.47], [-4.791, 14.375, 19.47], [-4.335, 17.111, 19.47], [-7.072, 16.655, 19.47], [-0.23, 9.814, 19.47], [-1.826, 8.218, 21.706], [-1.37, 10.954, 21.706], [-0.914, 13.691, 21.706], [-3.651, 13.234, 21.706], [-3.195, 15.971, 21.706], [-5.931, 15.515, 21.706], [-5.475, 18.252, 21.706]]}, "structure_relaxed_by_DFT": {"cell_angstrom": [[3.193, 3.193, 0.0], [-6.385, 9.578, 0.0], [0.0, 0.0, 27.206]], "elements": ["N", "N", "N", "N", "N", "Hf", "Hf", "Hf", "Hf", "Hf", "N", "N", "N", "N", "N", "Hf", "Hf", "Hf", "Hf", "Hf", "N", "N", "N", "N", "N", "Hf", "Hf", "Hf", "Hf", "Hf", "N", "N", "N", "N", "N", "Hf", "Hf", "Hf", "Hf", "Hf", "W", "W", "W", "W", "W", "W", "W", "W", "W", "W", "W", "W", "W", "W", "W", "W", "W", "W", "W", "W", "W", "W", "W", "W", "W", "W", "W", "W"], "positions_angstrom": [[-1.596, 7.981, 5.5], [-4.789, 7.981, 5.5], [-4.789, 11.174, 5.5], [1.596, 4.788, 5.5], [-1.596, 4.788, 5.5], [-3.192, 6.385, 5.663], [-3.192, 9.578, 5.663], [-3.192, 12.77, 5.663], [0.0, 3.192, 5.663], [0.0, 6.385, 5.663], [-3.193, 6.385, 7.816], [-3.193, 9.578, 7.816], [0.0, 0.0, 7.816], [0.0, 3.193, 7.816], [0.0, 6.385, 7.816], [-1.596, 7.982, 7.816], [-4.789, 7.982, 7.816], [1.596, 1.596, 7.816], [1.596, 4.789, 7.816], [-1.596, 4.789, 7.816], [-1.597, 7.981, 10.151], [-4.788, 7.983, 10.152], [1.599, 1.595, 10.135], [1.596, 4.789, 10.129], [-1.599, 4.791, 10.134], [-3.193, 6.386, 10.078], [-3.192, 9.578, 10.078], [-0.002, 0.003, 10.075], [0.0, 3.193, 10.088], [0.002, 6.383, 10.074], [-3.205, 6.398, 12.302], [-3.18, 9.566, 12.303], [3.212, 3.175, 12.239], [0.0, 3.193, 12.164], [-0.018, 6.403, 12.235], [-1.617, 8.002, 12.485], [-4.768, 7.962, 12.485], [-4.749, 11.135, 12.499], [1.597, 4.79, 12.616], [-1.637, 4.83, 12.5], [0.16, 12.612, 14.71], [-2.646, 12.226, 14.888], [-2.141, 14.918, 15.102], [-4.793, 14.374, 15.263], [-4.251, 17.022, 15.105], [-6.939, 16.521, 14.894], [-0.165, 9.744, 14.713], [-1.834, 8.222, 17.024], [-1.364, 10.946, 17.022], [-0.897, 13.671, 17.106], [-3.614, 13.196, 17.222], [-3.195, 15.969, 17.278], [-5.968, 15.55, 17.224], [-5.494, 18.268, 17.109], [0.226, 12.55, 19.358], [-2.51, 12.094, 19.358], [-2.054, 14.83, 19.358], [-4.791, 14.374, 19.358], [-4.335, 17.111, 19.358], [-7.071, 16.655, 19.358], [-0.23, 9.813, 19.358], [-1.826, 8.217, 21.593], [-1.37, 10.954, 21.593], [-0.914, 13.69, 21.593], [-3.65, 13.234, 21.593], [-3.194, 15.97, 21.593], [-5.931, 15.514, 21.593], [-5.475, 18.251, 21.593]]}, "notes_on_the_results": {"warnings": ["The ceramic's top, from which the height is taken, is at its highest Hf, and 0.22 Å above the bare face's. Of the atoms in its outer 1 Å, 5 of 5 Hf have risen by 0.24 to 0.37 Å and 3 of 5 N have sunk by 0.16 to 0.24 Å. The rest have kept their heights within 0.1 Å."]}, "run_times": ["search of a film's placings with PET-MAD (68 atoms): 40 s on 16 vCPUs (AMD EPYC).", "r²SCAN+rVV10 relaxation of a slab, 5 runs (28 to 68 atoms): 29 to 257 s each on 16 vCPUs (AMD EPYC)."]}